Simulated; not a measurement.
{"formula": "NdCoSb3", "space_group": "Pbcm", "property": "electric field gradients and quadrupole couplings", "method": {"name": "r²SCAN", "program": "our DFT code", "known_error": "In our tests on 74 crystals, none a known magnet or with a U, 83 quadrupole couplings lay typically 10% from the measured ones, but small ones can be far off, and in four salts with nearly degenerate d orbitals Fe's Mössbauer splittings were mostly 1.6 to 3 times too large."}, "notes": ["The gradients are for atoms at rest. Vzz is the tensor's principal value of largest size. A coupling is the size of eQVzz/h, for the isotope's tabulated quadrupole moment Q (Stone, IAEA, INDC(NDS)-0833, 2021). A site's number counts its element's sites in the structure's order.", "Spin–orbit coupling is left out, which can move the gradients at and beside Sb. In our tests it moved some heavy elements' by next to nothing, and Bi's in Bi₂Se₃ by over half.", "The gradients are those of the magnetic state, whose order, uneven filling of the orbitals or slight distortion can give a site a gradient or an asymmetry that the structure's symmetry forbids. Where it makes a site's atoms differ, the largest is given. An NQR line leaves out the hyperfine field of that order, which would split it.", "In our tests on five metals of lanthanides with 4f in the core, each relaxed in both codes, our DFT code's and VASP's gradients at atoms other than the lanthanide and Pt differed by up to a quarter, and small ones and their asymmetries by more.", "Any hyperfine field from the 4f moments of Nd is left out.", "The remaining notes are on the crystal's structure and ground state.", "Nd is calculated as trivalent, with its 4f electrons held in the core, so their moment and levels are left out. Its PAW file is pslibrary's, regenerated with an added f projector that was set by agreement with VASP.", "r²SCAN puts the magnetic metals Cr, Fe and Co too low in energy beside many of their compounds, so one that has been made can seem unstable, most of all where that element is among its competing phases."], "caution": "Some of these results are doubtful; see the notes after them.", "values": {"sites": {"Nd1": {"Vzz_1e21_V_per_m2": null}, "Nd2": {"Vzz_1e21_V_per_m2": null}, "Co": {"Vzz_1e21_V_per_m2": 1.8, "asymmetry": 0.56, "isotope": "59Co", "quadrupole_coupling_size_MHz": 18.2, "highest_NQR_line_MHz": 3.78}, "Sb1": {"Vzz_1e21_V_per_m2": 5.07, "asymmetry": 0.87, "Vzz_axis": "at 66° to its shortest bond (to Co)", "isotope": "121Sb", "quadrupole_coupling_size_MHz": 66.5, "highest_NQR_line_MHz": 18.0}, "Sb2": {"Vzz_1e21_V_per_m2": 19.5, "asymmetry": 0.41, "Vzz_axis": "along a", "isotope": "121Sb", "quadrupole_coupling_size_MHz": 256, "highest_NQR_line_MHz": 74.5}, "Sb3": {"Vzz_1e21_V_per_m2": 22.6, "asymmetry": 0.16, "Vzz_axis": "at 88° to its shortest bond (to Co)", "isotope": "121Sb", "quadrupole_coupling_size_MHz": 296, "highest_NQR_line_MHz": 88.4}, "Sb4": {"Vzz_1e21_V_per_m2": -20.9, "asymmetry": 0.52, "Vzz_axis": "at 36° to its shortest bond (to Co)", "isotope": "121Sb", "quadrupole_coupling_size_MHz": 275, "highest_NQR_line_MHz": 78.7}, "Sb5": {"Vzz_1e21_V_per_m2": -36.2, "asymmetry": 0.06, "Vzz_axis": "along a", "isotope": "121Sb", "quadrupole_coupling_size_MHz": 476, "highest_NQR_line_MHz": 143}}}, "structure": {"cell": {"a": 12.819, "b": 6.135, "c": 12.098}, "sites": [["Nd", "4c", 0.2006, 0.25, 0], ["Nd", "4d", 0.1967, 0.723, 0.25], ["Co", "8e", 0.4043, 0.54, 0.6353], ["Sb", "4c", 0.473, 0.25, 0], ["Sb", "4c", 0.7173, 0.25, 0], ["Sb", "4d", 0.289, 0.2311, 0.25], ["Sb", "4d", 0.4446, 0.6125, 0.25], ["Sb", "8e", 0.0024, 0.5142, 0.6243]], "relaxed_in": "r²SCAN", "starting_structure": "a calculated one from the Materials Project"}, "ground_state": {"method": "r²SCAN", "program": "our DFT code", "energy_above_hull_meV_per_atom": 64, "magnetic_order_without_4f_moments": "antiferromagnetic", "kind_of_order_is_decided_in_this_method": false}, "notes_on_the_results": {"notes": ["In 10²¹ V/m², Vzz comes out as −2.98 (asymmetry 0.43) at Nd1 and +5.55 (asymmetry 0.41) at Nd2. That isn't given as a value, since the 4f electrons are frozen as a round shell, which leaves out their own gradient.", "By Löwdin's projections, Sb3's p orbital along the axis of Vzz holds 1.08 electrons, and the two across it 1.29 each on average; Sb4's p orbital along the axis of Vzz holds 1.24 electrons, and the two across it 1.04 each on average; Sb5's p orbital along the axis of Vzz holds 1.39 electrons, and the two across it 1.01 each on average. These counts move charge from anions to cations, so they compare only between sites with like neighbours, and to about 0.03 electron. In our tests such counts followed large changes of a gradient, but not always those of about 10%.", "At Co, a coarser mesh of k-points may change the gradient by up to a quarter, or by 0.04 × 10²¹ V/m² where it is small.", "Where the asymmetry is near 1, Vzz's sign and axis say little.", "The remaining notes are on the crystal's structure and ground state.", "The magnetic order is undecided, since the lowest states are too close to rank with confidence. DFT often gives a metal weak moments, outside its 4f shells, that the real one lacks, so this one's may not be real. In the real crystal, ordered 4f spins can induce such weak moments, and set their order."]}, "run_times": {"this_property": ["Our DFT code, r²SCAN single point with electric field gradients, 2 runs (40 atoms, spin-polarised): 11 min (72 k-points) and 25 min (108 k-points) on 16 vCPUs (Intel Xeon).", "Our DFT code, r²SCAN single point (40 atoms, 108 k-points, spin-polarised): 18 min on 16 vCPUs (Intel Xeon).", "Together these used 14 vCPU-hours."]}}